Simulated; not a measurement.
{"formula": "Fr2Ag2TiSe4", "space_group": "C222", "property": "electric field gradients and quadrupole couplings", "method": {"name": "r²SCAN+rVV10", "program": "dft", "known_error": "In our tests on 74 crystals, 83 quadrupole couplings of various elements lay typically 10% from the measured ones, and within 25% four times in five, though small ones can be far off."}, "notes": ["The gradients are for atoms at rest. Vzz is the tensor's principal value of largest size. A coupling is the size of eQVzz/h, for the isotope's tabulated quadrupole moment Q (Stone, IAEA, INDC(NDS)-0833, 2021). A site's number counts its element's sites in the structure's order.", "We haven't compared a gradient at Fr with measurement, so the known error doesn't cover it.", "The values leave out spin–orbit coupling.", "The remaining notes are on the crystal's structure and ground state.", "Nearly all the compounds of Fr from which the hull is built are copies of like elements' compounds, so a missing competing phase is likelier than usual.", "r²SCAN+rVV10 puts Cu's and Ag's filled d levels too high, so such a compound's gap is typically 0.6 to 1.1 eV too narrow, and can close."], "structure": {"cell": {"a": 6.239, "b": 14.368, "c": 6.213}, "sites": [["Fr", "4k", 0.25, 0.25, 0.2725], ["Ag", "2a", 0, 0, 0], ["Ag", "2c", 0.5, 0, 0.5], ["Ti", "2b", 0, 0.5, 0], ["Se", "8l", 0.2219, 0.3993, 0.7801]], "relaxed_in": "r²SCAN+rVV10", "starting_structure": "a guess, made by putting other elements into another crystal's structure, with its cell estimated from like compounds, by learned potentials and a fit to DFT's volumes"}, "values": {"sites": {"Fr": {"Vzz_1e21_V_per_m2": -13.3, "asymmetry": 0.45}, "Ag1": {"Vzz_1e21_V_per_m2": -4.01, "asymmetry": 0.44}, "Ag2": {"Vzz_1e21_V_per_m2": -4.03, "asymmetry": 0.5}, "Ti": {"Vzz_1e21_V_per_m2": -1.26, "asymmetry": 0.12, "Vzz_axis": "along b", "isotope": "49Ti", "quadrupole_coupling_size_MHz": 7.5, "highest_NQR_line_MHz": 1.6}, "Se": {"Vzz_1e21_V_per_m2": 9.04, "asymmetry": 0.71}}}, "ground_state": {"method": "r²SCAN+rVV10", "program": "dft", "energy_above_hull_meV_per_atom": 0, "magnetic_order": "none"}, "run_times": {"this_property": ["r²SCAN+rVV10 single point with electric field gradients (9 atoms, 144 k-points): 2.1 min on 4 vCPUs (Intel Xeon)."]}}